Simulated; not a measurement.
{"formula": "Fe5Al3", "space_group": "Im-3m", "property": "magnetic moments under pressure", "method": {"name": "r²SCAN, from cells of slightly less and more volume with the shape and atoms relaxed, at 0 K", "program": "dft", "known_error": "In our tests of r²SCAN on three strongly magnetic metals, the net moment's fall with pressure was within 12% of the measured one in two of them, but three times too small in YFe₂, and in 29 crystals whose d ln m/d ln V was 1 or more, another meta-GGA found no magnetic order in half, and typically differed by a factor of two in the rest."}, "notes": ["The remaining notes are on the crystal's structure and ground state.", "r²SCAN puts the magnetic metals Cr, Fe and Co too low in energy beside many of their compounds, so one that has been made can seem unstable, most of all where that element is among its competing phases.", "r²SCAN can give a metal moments that are too large, or that the real one lacks, and can choose the wrong order."], "caution": "Some of these results are doubtful; see the notes after them.", "structure": {"cell": {"a": 5.845}, "sites": [["Fe", "2a", 0, 0, 0], ["Fe", "8c", 0.25, 0.25, 0.25], ["Al", "6b", 0, 0.5, 0.5]], "relaxed_in": "r²SCAN", "starting_structure": "a calculated one from the Alexandria database"}, "values": {"log_moment_slope_with_log_volume": 0.86, "hydrostatic_bulk_modulus_GPa": 136}, "ground_state": {"method": "r²SCAN", "program": "dft", "energy_above_hull_meV_per_atom": 101, "magnetic_order": "ferromagnetic"}, "notes_on_the_results": {"notes": ["With 2% less and more volume (steps of 0.02 in ln V), and the shape and atoms relaxed, in the same magnetic order, the pressure changes by +2.75 and −2.69 GPa, which is a bulk modulus of 136 GPa.", "The integral of the spin density's size, which is 1.74 μB per atom, changes by −1.87% when squeezed and by +1.55% when stretched, so d ln m/d ln V is 0.86. The net moment changes by −0.230 and +0.167 μB per formula unit.", "In this method a strain lowers the structure's energy, so it is mechanically unstable, and these results are for it with its symmetry kept.", "The remaining notes are on the crystal's structure and ground state.", "Another structure of this formula, one built by analogy with a form of Ni₅Al₃, in space group Cmmm, lies 52 meV per atom below the crystal."]}, "run_times": {"this_property": ["r²SCAN relaxation in a fixed cell, 3 runs (8 atoms, 10×10×10 k-mesh, spin-polarised, 1 step): 7 to 9 s each on 16 vCPUs (AMD EPYC), summing to 24 s."]}}